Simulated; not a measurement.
{"formula": "Ba2Sr6PtIn", "space_group": "Fm-3m", "property": "plasma frequency and Fermi velocity", "method": {"name": "r²SCAN", "program": "The DFT code and BoltzTraP2 26.3.1", "known_error": "In our tests on 28 metals, its plasma frequencies missed the measured ones by 13% in the median and were mostly too high, most of all in the magnets Fe and FeSn, at 1.7 and 2.6 times the measured."}, "notes": ["BoltzTraP2 interpolated the bands from 120 irreducible k-points. The sums over the Fermi surface are at 300 K, without spin–orbit coupling. The plasma frequency is Drude's, unscreened. All electrons are taken to have one mean free path λ, which isn't calculated. Correlations that make electrons heavier are left out.", "These are the figures of the magnetic order that is given, and can change much with that order.", "The remaining notes are on the crystal's structure and ground state.", "r²SCAN can give a metal moments that are too large, or that the real one lacks, and can choose the wrong order."], "caution": "The crystal's structure or ground state is in some doubt; see the notes after the results.", "values": {"plasma_frequency_eV": 2.2, "rms_fermi_velocity_1e5_m_per_s": 3.91, "resistivity_times_mean_free_path_1e-16_ohm_m2": 42.1, "spin_polarisation_of_current_percent": -29}, "structure": {"cell": {"a": 12.72}, "sites": [["Ba", "8c", 0.25, 0.25, 0.25], ["Sr", "24e", 0.2354, 0, 0], ["Pt", "4a", 0, 0, 0], ["In", "4b", 0.5, 0.5, 0.5]], "relaxed_in": "r²SCAN", "starting_structure": "a calculated one from the Alexandria database"}, "ground_state": {"method": "r²SCAN", "program": "dft", "energy_above_hull_meV_per_atom": 82, "magnetic_order": "ferromagnetic", "kind_of_order_is_decided_in_this_method": false}, "notes_on_the_results": {"notes": ["The mean plasma frequency is 1.31 eV for the majority spin and 1.77 eV for the minority spin, which add in squares. In these sums the two spins have 0.16 and 0.47 states per eV and atom, with root-mean-square velocities of 4.64 and 3.63 × 10⁵ m/s. With one relaxation time, the current's spin polarisation is 29%, in favour of the minority spin.", "The remaining notes are on the crystal's structure and ground state.", "The magnetic order is undecided, since the runs disagree on how the lowest states rank.", "In the search of magnetic orders, one start in a larger cell ended lower, in a structure of lower symmetry."]}, "run_times": {"this_property": ["r²SCAN single point with band energies, 7 runs (10 atoms, 6×6×6 k-mesh, spin-polarised): from 11 s (bands at 16 k-points) to 43 s (bands at 320 k-points) on 16 vCPUs, summing to 3.3 min.", "BoltzTraP2, band interpolation and Boltzmann transport, 4 runs (10 atoms, 14 bands): from 4 s (16 irreducible k-points) to 4 s (120 irreducible k-points) on 4 vCPUs (AMD EPYC), summing to 16 s.", "Together these used 54 vCPU-minutes."]}}